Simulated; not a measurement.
{"series": "recombinative desorption, as the crystal changes (reaction: H* + H* → H₂(g); face: (110); cover of the other sites: H; site: two top atoms that face each other across a trough)", "what_changes": "the crystal", "about": "These values are gathered from the members' own records, and the series may have further members that aren't given here. A pair of members is compared in the methods that have both. The methods disagree on it if two put it in opposite orders, each by more than any stated margin, and it's otherwise too close to tell if one is within that margin. Signs are counted likewise. A percentage is null where the mean size is within the margin. Agreement between methods doesn't show that they're right.", "quantities": [{"quantity": "the barrier from the lowest earlier minimum on the surface to the saddle, in eV", "methods_and_checks": ["Plane-wave PAW DFT on slabs in the DFT code, with no zero-point terms. A learned potential proposed the structures, r²SCAN+rVV10 converged them, and any other method is a single point on those. This sort of step missed our check against measurements. Against 6 measured barriers to the desorption of H₂ from Si, Ge and diamond, and of HCl and HBr from Ge, with zero-point terms added and the lowest of our mechanisms for each, r²SCAN+rVV10 was off by 0.33 eV on average (15% of their mean size), and too high in 4. On the same structures the error was 0.34 eV (15%) in HSE06-D3(BJ), 0.43 eV (19%) in rev-vdW-DF2, 0.49 eV (21%) in RPBE. Of 8 differences over 0.3 eV between those cases, r²SCAN+rVV10 had the right sign in 8, and was off by 0.63 eV (39%) on average. Most of the references rest on desorption peaks with an assumed prefactor, and are uncertain by about 15%. The largest misses, on diamond, are each for one mechanism. RPBE has no dispersion term, so can put a state that dispersion binds, as it does a large adsorbed molecule, far too high. The methods' agreement is therefore also counted without it."], "members": [{"member": "Ge, at two top atoms that face each other across a trough (Ge–H and Ge–H)", "r²SCAN+rVV10": 1.73, "HSE06-D3(BJ)": 1.77, "rev-vdW-DF2": 1.47, "RPBE": 1.5}, {"member": "Si, at two top atoms that face each other across a trough (Si–H and Si–H)", "r²SCAN+rVV10": 2.37, "HSE06-D3(BJ)": 2.35, "rev-vdW-DF2": 2.3, "RPBE": 2.29}], "agreement": {"margin": 0.03, "all methods but RPBE": {"on_each_member's_sign": {"agree": 2, "disagree": 0}, "on_each_pair's_order": {"agree": 1, "disagree": 0}}, "all methods": {"on_each_member's_sign": {"agree": 2, "disagree": 0}, "on_each_pair's_order": {"agree": 1, "disagree": 0}}, "HSE06-D3(BJ) against r²SCAN+rVV10": {"on_each_member's_sign": {"agree": 2, "disagree": 0}, "on_each_pair's_order": {"agree": 1, "disagree": 0}, "mean_difference": 0.01, "mean_absolute_difference_as_percent_of_the_mean_size": 1.5, "mean_absolute_difference_in_changes_between_members_as_percent_of_their_mean_size": 9.4}, "rev-vdW-DF2 against r²SCAN+rVV10": {"on_each_member's_sign": {"agree": 2, "disagree": 0}, "on_each_pair's_order": {"agree": 1, "disagree": 0}, "mean_difference": -0.165, "mean_absolute_difference_as_percent_of_the_mean_size": 8.0, "mean_absolute_difference_in_changes_between_members_as_percent_of_their_mean_size": 29.7}, "RPBE against r²SCAN+rVV10": {"on_each_member's_sign": {"agree": 2, "disagree": 0}, "on_each_pair's_order": {"agree": 1, "disagree": 0}, "mean_difference": -0.155, "mean_absolute_difference_as_percent_of_the_mean_size": 7.6, "mean_absolute_difference_in_changes_between_members_as_percent_of_their_mean_size": 23.4}}}, {"quantity": "the largest rise on the whole way from the reactants to the products, any desorption included, in eV", "methods_and_checks": ["Plane-wave PAW DFT on slabs in the DFT code, with no zero-point terms. A learned potential proposed the structures, r²SCAN+rVV10 converged them, and any other method is a single point on those. This sort of step missed our check against measurements. Against 6 measured barriers to the desorption of H₂ from Si, Ge and diamond, and of HCl and HBr from Ge, with zero-point terms added and the lowest of our mechanisms for each, r²SCAN+rVV10 was off by 0.33 eV on average (15% of their mean size), and too high in 4. On the same structures the error was 0.34 eV (15%) in HSE06-D3(BJ), 0.43 eV (19%) in rev-vdW-DF2, 0.49 eV (21%) in RPBE. Of 8 differences over 0.3 eV between those cases, r²SCAN+rVV10 had the right sign in 8, and was off by 0.63 eV (39%) on average. Most of the references rest on desorption peaks with an assumed prefactor, and are uncertain by about 15%. The largest misses, on diamond, are each for one mechanism. RPBE has no dispersion term, so can put a state that dispersion binds, as it does a large adsorbed molecule, far too high. The methods' agreement is therefore also counted without it."], "members": [{"member": "Ge, at two top atoms that face each other across a trough (Ge–H and Ge–H)", "r²SCAN+rVV10": 1.73, "HSE06-D3(BJ)": 1.77, "rev-vdW-DF2": 1.47, "RPBE": 1.5}, {"member": "Si, at two top atoms that face each other across a trough (Si–H and Si–H)", "r²SCAN+rVV10": 2.37, "HSE06-D3(BJ)": 2.35, "rev-vdW-DF2": 2.3, "RPBE": 2.29}], "agreement": {"margin": 0.03, "all methods but RPBE": {"on_each_member's_sign": {"agree": 2, "disagree": 0}, "on_each_pair's_order": {"agree": 1, "disagree": 0}}, "all methods": {"on_each_member's_sign": {"agree": 2, "disagree": 0}, "on_each_pair's_order": {"agree": 1, "disagree": 0}}, "HSE06-D3(BJ) against r²SCAN+rVV10": {"on_each_member's_sign": {"agree": 2, "disagree": 0}, "on_each_pair's_order": {"agree": 1, "disagree": 0}, "mean_difference": 0.01, "mean_absolute_difference_as_percent_of_the_mean_size": 1.5, "mean_absolute_difference_in_changes_between_members_as_percent_of_their_mean_size": 9.4}, "rev-vdW-DF2 against r²SCAN+rVV10": {"on_each_member's_sign": {"agree": 2, "disagree": 0}, "on_each_pair's_order": {"agree": 1, "disagree": 0}, "mean_difference": -0.165, "mean_absolute_difference_as_percent_of_the_mean_size": 8.0, "mean_absolute_difference_in_changes_between_members_as_percent_of_their_mean_size": 29.7}, "RPBE against r²SCAN+rVV10": {"on_each_member's_sign": {"agree": 2, "disagree": 0}, "on_each_pair's_order": {"agree": 1, "disagree": 0}, "mean_difference": -0.155, "mean_absolute_difference_as_percent_of_the_mean_size": 7.6, "mean_absolute_difference_in_changes_between_members_as_percent_of_their_mean_size": 23.4}}}, {"quantity": "the reaction energy, in eV", "methods_and_checks": ["Plane-wave PAW DFT on slabs in the DFT code, with no zero-point terms. A learned potential proposed the structures, r²SCAN+rVV10 converged them, and any other method is a single point on those. This sort of step missed our check against measurements. Against 6 measured barriers to the desorption of H₂ from Si, Ge and diamond, and of HCl and HBr from Ge, with zero-point terms added and the lowest of our mechanisms for each, r²SCAN+rVV10 was off by 0.33 eV on average (15% of their mean size), and too high in 4. On the same structures the error was 0.34 eV (15%) in HSE06-D3(BJ), 0.43 eV (19%) in rev-vdW-DF2, 0.49 eV (21%) in RPBE. Of 8 differences over 0.3 eV between those cases, r²SCAN+rVV10 had the right sign in 8, and was off by 0.63 eV (39%) on average. Most of the references rest on desorption peaks with an assumed prefactor, and are uncertain by about 15%. The largest misses, on diamond, are each for one mechanism. RPBE has no dispersion term, so can put a state that dispersion binds, as it does a large adsorbed molecule, far too high. The methods' agreement is therefore also counted without it."], "members": [{"member": "Ge, at two top atoms that face each other across a trough (Ge–H and Ge–H)", "r²SCAN+rVV10": 1.65, "HSE06-D3(BJ)": 1.74, "rev-vdW-DF2": 1.4, "RPBE": 1.26}, {"member": "Si, at two top atoms that face each other across a trough (Si–H and Si–H)", "r²SCAN+rVV10": 2.28, "HSE06-D3(BJ)": 2.32, "rev-vdW-DF2": 2.23, "RPBE": 2.05}], "agreement": {"margin": 0.03, "all methods but RPBE": {"on_each_member's_sign": {"agree": 2, "disagree": 0}, "on_each_pair's_order": {"agree": 1, "disagree": 0}}, "all methods": {"on_each_member's_sign": {"agree": 2, "disagree": 0}, "on_each_pair's_order": {"agree": 1, "disagree": 0}}, "HSE06-D3(BJ) against r²SCAN+rVV10": {"on_each_member's_sign": {"agree": 2, "disagree": 0}, "on_each_pair's_order": {"agree": 1, "disagree": 0}, "mean_difference": 0.065, "mean_absolute_difference_as_percent_of_the_mean_size": 3.3, "mean_absolute_difference_in_changes_between_members_as_percent_of_their_mean_size": 7.9}, "rev-vdW-DF2 against r²SCAN+rVV10": {"on_each_member's_sign": {"agree": 2, "disagree": 0}, "on_each_pair's_order": {"agree": 1, "disagree": 0}, "mean_difference": -0.15, "mean_absolute_difference_as_percent_of_the_mean_size": 7.6, "mean_absolute_difference_in_changes_between_members_as_percent_of_their_mean_size": 31.7}, "RPBE against r²SCAN+rVV10": {"on_each_member's_sign": {"agree": 2, "disagree": 0}, "on_each_pair's_order": {"agree": 1, "disagree": 0}, "mean_difference": -0.31, "mean_absolute_difference_as_percent_of_the_mean_size": 15.8, "mean_absolute_difference_in_changes_between_members_as_percent_of_their_mean_size": 25.4}}}]}